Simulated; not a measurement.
{"formula": "Eu6AsO12", "space_group": "R-3", "property": "Mössbauer parameters", "of": {"nucleus": "151Eu"}, "method": {"name": "r²SCAN", "program": "dft", "known_error": "In our tests its isomer shifts missed 26 measured ones by 1.3 mm/s on average, of a range of 14."}, "notes": ["The parameters are for atoms at rest. Velocities are for the γ ray of 21.54 keV. The coupling is eQVzz, for the ground level's tabulated quadrupole moment Q of +903 mb (Stone, IAEA, INDC(NDS)-0833, 2021).", "The isomer shift is against EuF₃, from the density at the nucleus by a straight line that is fitted to the measured shifts of 26 sites. It spreads the shifts of Eu(II) about half as widely again as they are measured. For Eu(III) it has held only in oxides and a fluoride. Beside Cl and Br, r²SCAN left that ion partly divalent, and its shift 4 mm/s too low. We haven't compared this nucleus's calculated couplings with measured ones.", "Spin–orbit coupling is left out, which can move the gradients at and beside Eu. In our tests it moved some heavy elements' by next to nothing, and Bi's in Bi₂Se₃ by over half.", "The gradients are those of the magnetic state, whose order, uneven filling of the orbitals or slight distortion can give a site a gradient or an asymmetry that the structure's symmetry forbids.", "In a metal, Eu that is really trivalent or of intermediate valence can come out too nearly divalent, with a shift that is several mm/s too low.", "The remaining notes are on the crystal's structure and ground state.", "r²SCAN can make the volume of a compound of divalent Eu 5% too small. It also binds trivalent Eu too weakly, by about 0.6 eV for each Eu atom beyond its usual error, in our test against measurement.", "r²SCAN can choose the wrong magnetic order in a metal."], "caution": "The crystal's structure or ground state is in some doubt; see the notes after the results.", "values": {"sites": {"Eu": {"isomer_shift_mm_per_s": 2.3, "quadrupole_coupling_mm_per_s": null}}}, "structure": {"cell": {"a": 9.796, "c": 9.456}, "sites": [["Eu", "18f", 0.0511, 0.2594, 0.6548], ["As", "3a", 0, 0, 0], ["O", "18f", 0.0345, 0.2273, 0.4037], ["O", "18f", 0.0436, 0.1792, 0.894]], "relaxed_in": "r²SCAN", "starting_structure": "a guess, made by putting other elements into a known structure and scaling its cell"}, "ground_state": {"method": "r²SCAN", "program": "dft", "energy_above_hull_meV_per_atom": 15, "magnetic_order": "ferromagnetic"}, "notes_on_the_results": {"notes": ["At Eu the calculation gives a quadrupole coupling eQVzz of −12.96 mm/s, from Vzz = −10.3 at 28° to its shortest bond (to O) and η = 0.65, with Vzz in 10²¹ V/m².", "No quadrupole coupling is given as a value, since the f shell isn't half full, and this calculation can't be relied on for which of its orbitals are filled.", "No hyperfine field is given, since in our tests at Eu and Gd its contact part was 3 to 8 times the whole measured field.", "The remaining notes are on the crystal's structure and ground state.", "Its Eu has a moment of about 6 μB, which marks it as trivalent, or nearly so. The real trivalent ion has no moment in its ground state, since its orbital moment, which is left out here, cancels its spin. r²SCAN also puts its one empty majority-spin 4f level at or just above the Fermi level, which closes any real gap or makes it far too narrow.", "r²SCAN puts europium's filled 4f states too high, which often closes a gap, and then makes its magnetic order unreliable. In that functional the crystal's electrons nearly fill whole bands, so the real one may well be a semiconductor."]}, "run_times": {"this_property": ["r²SCAN single point with electric field gradients, 2 runs (19 atoms, spin-polarised): 90 s (325 k-points) and 3.2 min (896 k-points) on 16 vCPUs (Intel Xeon)."]}}